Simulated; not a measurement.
{"material": "amorphous SiO₂/largely crystalline HfO₂ with an oxide layer of 75% Sc and 25% Ti", "family": "dipole layers between amorphous silica and largely crystalline hafnia", "design": {"dopant": "Ti", "codopant": "Sc", "share": 75}, "added_cations_1e14_per_cm2": {"Sc": 5.44, "Ti": 1.81}, "method": "Learned potentials made this structure. NEP89 quenched the two films, and PET-MAD relaxed them, and then, with every mass set to 25 u, melted the middle of the stack at 5000 K, held it at 3200 K for 4.5 ps, cooled it to 1400 K in 9 ps and then to 100 K, and relaxed it. r²SCAN at 500 eV (PAW, Γ point, dipole correction) then relaxed it for up to 12 steps, towards 0.12 eV/Å. Atoms tagged 0 stayed where the potentials put them, and those tagged 2 moved as one body. The undoped stacks' and crystalline oxides' values were calculated beforehand in the DFT code, with the same PAW files. A threshold shift is the vacuum step of a blank, which is the same stack with a layer of HfO₂, less this stack's.", "check_against_measurements": "This method missed its check: for six elements, differences between mean shifts were 0.32 V off, where 0.25 was allowed and predicting no change gives 0.44. That supports a large change's direction, and not its size. The other quantities are unchecked. Measured with Sc alone, in other stacks: −0.05 V for a whole film of its oxide, with fixed charge taken out (Adachi et al., ECS Transactions 11(4), 157, 2007). Measured with Ti alone, in other stacks: about +0.25 V for 1 nm of its oxide (Maeng et al., Applied Physics Letters 96, 082905, 2010).", "limits": "There is no silicon channel, gate metal or fixed charge, and the layer was put at the interface by hand. The potentials have no explicit long-range electrostatics. PET-MAD's energies favour large dipoles more than r²SCAN's do, so it probably exaggerates differences between layers. The slab's free faces can set its gap. The melt's height is fixed by an assumed volume for each oxide, which the added thickness mostly repeats.", "note": "This is one small glass. Its step scatters from glass to glass by 0.6 to 1.2 V, depending on the layer, so only the mean of many is a prediction. A state's shares are as the DFT code divides it among the atoms, and another division would give other shares.", "zero_of_the_shifts": "The blank only adds HfO₂ to HfO₂, which should shift nothing, yet its vacuum step lies 0.26 ± 0.05 V from that of the stack with no layer, for an unknown cause. So the zero of these shifts is unsure by about that much, and those from the blank were mostly more negative than the measured ones. This layer's mean shift is negative from the blank and positive from the stack with no layer, so the calculation doesn't show which way it moves a threshold.", "threshold_shift_of_all_cells_V": {"mean": -0.134, "standard_error": 0.06, "cells": 128, "mean_from_the_stack_with_no_layer": 0.131}, "r2SCAN": {"vacuum_step_hafnia_less_silica_eV": -1.036, "slab_gap_eV": 2.842, "highest_filled_state_shares": {"O": 0.94, "Si": 0.01, "Hf": 0.03, "Sc": 0.02, "Ti": 0.0}, "lowest_empty_state_shares": {"O": 0.23, "Si": 0.02, "Hf": 0.0, "Sc": 0.08, "Ti": 0.66}, "threshold_shift_V": -0.557, "largest_force_left_eV_per_angstrom": 0.103, "dopants": {"Sc": {"effective_coordination_number": 4.92, "oxygen_bond_angstrom": 2.083, "share_of_its_oxygens_on_Si": 0.27, "share_of_its_oxygens_on_Hf": 0.73}, "Ti": {"effective_coordination_number": 4.53, "oxygen_bond_angstrom": 1.879, "share_of_its_oxygens_on_Si": 0.62, "share_of_its_oxygens_on_Hf": 0.12}}, "Si_O_Si_bridges": 42, "oxygens_on_one_Si": 12, "O_O_bonds": 0}, "structure_from_the_learned_potentials": {"cell_angstrom": [10.5, 10.5, 29.0], "elements": "O O O Si O O Si O O Si Si Si O O Si Si O Si O Si O Si Si Si O O Si O Si O O O Si Si O O Si O O Si O O Si O O O O O O O O O O Si O Si Si O O Si O O O O O O O O Si O O O O O O O Hf Hf Hf Hf Hf Hf O Hf O Hf O O O O Hf O Hf O O O Hf O O Hf O O O O O O Hf Hf O O O O Hf Hf O O O O O O O O O O Hf O O O O O Hf Hf Hf Hf O Hf O Hf O O O O O Hf O Sc Sc O O O O O O Ti Sc O Ti Sc Sc O O Sc O O O", "tags": "100100001000001110111101111100100010100001000010111100110001100001110101211222212111111212221122221122111111212121212111212221212211222212121221111111111111111111111", "positions_angstrom": [[8.042, 0.181, 13.691], [1.394, 6.51, 7.562], [8.62, 4.161, 5.305], [0.553, 7.134, 11.273], [8.257, 10.079, 8.844], [5.277, 7.773, 5.776], [3.845, 8.242, 6.344], [9.301, 0.424, 6.743], [5.572, 8.68, 9.826], [4.896, 7.31, 9.055], [1.675, 0.043, 8.93], [8.517, 4.153, 8.433], [9.757, 8.275, 7.476], [2.667, 0.768, 7.893], [7.153, 9.196, 9.978], [6.796, 1.59, 11.07], [5.496, 1.997, 11.995], [6.628, 7.547, 6.63], [4.256, 6.328, 10.137], [1.304, 10.162, 12.02], [3.97, 2.234, 10.008], [7.284, 6.888, 15.224], [4.367, 3.67, 6.347], [4.092, 6.431, 14.477], [7.894, 7.788, 10.528], [9.725, 6.36, 11.832], [8.322, 6.229, 10.939], [0.648, 8.651, 11.843], [2.022, 5.938, 6.179], [6.277, 7.185, 8.197], [5.627, 6.959, 14.978], [3.202, 4.806, 6.213], [3.911, 0.792, 6.883], [8.727, 9.536, 7.394], [6.547, 2.372, 9.655], [3.847, 7.892, 7.948], [8.442, 9.752, 14.996], [3.892, 2.138, 5.925], [4.679, 3.568, 7.937], [0.535, 7.675, 8.283], [0.061, 2.708, 6.473], [8.164, 2.182, 11.681], [7.195, 4.681, 5.975], [7.486, 8.92, 6.562], [1.434, 8.998, 8.526], [0.747, 5.16, 5.463], [7.75, 8.338, 14.718], [3.81, 9.864, 6.102], [0.142, 7.114, 9.714], [6.947, 10.472, 10.974], [3.173, 7.576, 15.206], [2.839, 2.083, 12.573], [7.202, 4.192, 7.513], [10.064, 4.243, 6.124], [7.41, 5.378, 12.001], [3.509, 5.838, 11.525], [5.148, 2.332, 8.865], [7.341, 6.294, 5.914], [0.371, 0.977, 8.729], [4.006, 2.632, 11.597], [1.95, 0.038, 10.55], [2.702, 7.331, 5.59], [9.688, 4.899, 7.576], [8.979, 2.593, 8.549], [5.714, 4.137, 5.497], [1.928, 6.262, 11.467], [3.814, 4.264, 11.637], [8.384, 5.152, 9.707], [9.943, 1.676, 7.598], [4.09, 6.548, 12.86], [5.21, 1.019, 7.879], [2.313, 10.066, 13.269], [10.024, 0.733, 23.695], [1.532, 8.172, 18.364], [9.882, 9.653, 20.128], [1.275, 3.126, 21.679], [3.027, 4.543, 22.161], [1.275, 1.881, 23.267], [8.281, 7.125, 23.27], [9.681, 1.165, 16.838], [6.527, 4.544, 22.16], [8.334, 8.248, 19.611], [4.972, 7.237, 17.645], [1.326, 3.252, 19.175], [2.352, 2.253, 15.311], [3.662, 0.776, 18.129], [6.523, 4.226, 19.926], [8.286, 8.375, 21.688], [3.135, 2.831, 17.931], [1.276, 5.654, 21.88], [10.028, 9.79, 22.173], [1.278, 8.375, 21.687], [1.17, 9.896, 19.373], [10.399, 2.755, 17.832], [10.031, 8.422, 23.65], [3.026, 8.424, 23.643], [8.276, 1.878, 23.265], [3.024, 3.176, 23.636], [0.076, 7.029, 16.192], [8.405, 3.343, 19.416], [10.025, 3.174, 23.641], [4.776, 0.405, 21.877], [1.217, 5.197, 18.254], [6.536, 9.589, 20.075], [7.58, 6.775, 16.8], [2.943, 4.276, 20.086], [6.417, 5.794, 18.109], [4.001, 3.269, 16.051], [4.778, 5.658, 21.872], [5.125, 1.55, 16.74], [6.524, 3.175, 23.631], [6.618, 7.02, 19.67], [3.024, 9.792, 22.169], [4.82, 8.252, 19.525], [3.031, 5.981, 23.689], [10.06, 1.824, 14.959], [8.278, 0.402, 21.881], [5.163, 4.308, 17.627], [10.119, 4.112, 20.092], [5.025, 9.682, 17.938], [3.026, 0.735, 23.692], [8.181, 1.654, 18.424], [1.274, 0.403, 21.882], [4.774, 3.132, 21.677], [6.526, 9.793, 22.169], [8.119, 9.286, 18.029], [6.528, 5.982, 23.688], [3.378, 6.92, 19.904], [8.282, 3.126, 21.679], [8.279, 5.655, 21.877], [4.556, 8.718, 16.163], [4.667, 3.414, 19.451], [4.775, 1.881, 23.261], [4.779, 7.128, 23.267], [10.027, 5.98, 23.693], [10.028, 4.541, 22.165], [9.816, 6.897, 19.262], [1.278, 7.126, 23.272], [1.89, 1.284, 19.29], [6.529, 8.424, 23.641], [3.232, 9.731, 19.871], [4.777, 8.38, 21.685], [6.524, 0.735, 23.689], [1.509, 6.593, 19.608], [8.197, 4.668, 17.987], [6.791, 0.203, 18.32], [1.032, 8.66, 16.289], [4.768, 2.367, 14.441], [9.984, 9.693, 15.365], [7.781, 0.331, 16.119], [7.622, 2.845, 14.112], [5.187, 10.059, 14.784], [9.955, 3.574, 13.111], [8.281, 4.361, 13.305], [3.451, 0.678, 14.413], [0.484, 10.379, 17.564], [9.07, 1.652, 13.212], [1.161, 2.501, 13.733], [9.855, 5.872, 17.492], [3.781, 4.98, 15.043], [2.979, 10.018, 16.395], [6.312, 1.306, 14.915], [5.102, 1.516, 19.332], [8.038, 5.622, 14.593], [0.208, 0.864, 12.495]]}, "structure_after_r2SCAN": {"cell_angstrom": [10.5, 10.5, 29.0], "elements": "O O O Si O O Si O O Si Si Si O O Si Si O Si O Si O Si Si Si O O Si O Si O O O Si Si O O Si O O Si O O Si O O O O O O O O O O Si O Si Si O O Si O O O O O O O O Si O O O O O O O Hf Hf Hf Hf Hf Hf O Hf O Hf O O O O Hf O Hf O O O Hf O O Hf O O O O O O Hf Hf O O O O Hf Hf O O O O O O O O O O Hf O O O O O Hf Hf Hf Hf O Hf O Hf O O O O O Hf O Sc Sc O O O O O O Ti Sc O Ti Sc Sc O O Sc O O O", "tags": "100100001000001110111101111100100010100001000010111100110001100001110101211222212111111212221122221122111111212121212111212221212211222212121221111111111111111111111", "positions_angstrom": [[8.358, 0.334, 13.455], [1.394, 6.51, 7.562], [8.62, 4.161, 5.305], [0.638, 7.138, 11.286], [8.257, 10.079, 8.844], [5.277, 7.773, 5.776], [3.845, 8.242, 6.344], [9.301, 0.424, 6.743], [5.586, 8.653, 9.856], [4.896, 7.31, 9.055], [1.675, 0.043, 8.93], [8.517, 4.153, 8.433], [9.757, 8.275, 7.476], [2.667, 0.768, 7.893], [7.166, 9.201, 9.97], [6.928, 1.609, 10.952], [5.694, 2.078, 11.916], [6.628, 7.547, 6.63], [4.261, 6.254, 10.05], [1.456, 10.154, 12.032], [4.023, 2.254, 10.034], [7.72, 7.066, 14.967], [4.367, 3.67, 6.347], [4.488, 6.573, 14.289], [7.957, 7.819, 10.497], [9.79, 6.355, 11.826], [8.378, 6.274, 10.906], [0.751, 8.653, 11.857], [2.022, 5.938, 6.179], [6.277, 7.185, 8.197], [6.061, 7.079, 14.688], [3.202, 4.806, 6.213], [3.911, 0.792, 6.883], [8.727, 9.536, 7.394], [6.596, 2.383, 9.557], [3.847, 7.892, 7.948], [8.777, 9.85, 14.703], [3.892, 2.138, 5.925], [4.679, 3.568, 7.937], [0.535, 7.675, 8.283], [0.061, 2.708, 6.473], [8.368, 2.154, 11.426], [7.195, 4.681, 5.975], [7.486, 8.92, 6.562], [1.434, 8.998, 8.526], [0.747, 5.16, 5.463], [8.198, 8.416, 14.249], [3.81, 9.864, 6.102], [0.195, 7.109, 9.731], [6.956, 10.486, 10.941], [3.624, 7.745, 15.023], [3.052, 2.002, 12.562], [7.202, 4.192, 7.513], [10.064, 4.243, 6.124], [7.5, 5.461, 12.018], [3.594, 5.844, 11.492], [5.148, 2.332, 8.865], [7.341, 6.294, 5.914], [0.371, 0.977, 8.729], [4.165, 2.662, 11.612], [2.045, 0.007, 10.53], [2.702, 7.331, 5.59], [9.688, 4.899, 7.576], [8.979, 2.593, 8.549], [5.714, 4.137, 5.497], [2.01, 6.269, 11.498], [3.89, 4.278, 11.688], [8.405, 5.159, 9.708], [9.943, 1.676, 7.598], [4.325, 6.658, 12.682], [5.21, 1.019, 7.879], [2.418, 10.058, 13.332], [10.684, 0.841, 23.362], [2.178, 8.18, 17.995], [10.561, 9.773, 19.829], [1.935, 3.234, 21.346], [3.688, 4.651, 21.828], [1.935, 1.989, 22.934], [8.941, 7.233, 22.937], [10.011, 1.014, 16.743], [7.187, 4.652, 21.827], [8.978, 8.488, 19.257], [5.496, 7.326, 17.372], [1.918, 3.289, 18.966], [2.715, 2.376, 15.241], [4.203, 0.892, 17.87], [7.162, 4.388, 19.575], [8.946, 8.483, 21.355], [3.692, 2.951, 17.738], [1.937, 5.762, 21.547], [10.688, 9.897, 21.84], [1.939, 8.483, 21.354], [1.815, 9.892, 19.012], [10.804, 2.609, 17.925], [10.691, 8.53, 23.317], [3.686, 8.532, 23.31], [8.936, 1.986, 22.932], [3.685, 3.284, 23.303], [0.654, 7.18, 15.76], [9.098, 3.522, 19.01], [10.686, 3.282, 23.308], [5.436, 0.513, 21.544], [1.809, 5.22, 17.862], [7.178, 9.719, 19.729], [8.03, 7.178, 16.541], [3.559, 4.438, 19.763], [7.023, 5.931, 17.802], [4.429, 3.419, 15.839], [5.438, 5.766, 21.539], [5.594, 1.683, 16.47], [7.184, 3.283, 23.298], [7.274, 7.192, 19.312], [3.685, 9.9, 21.836], [5.425, 8.342, 19.211], [3.691, 6.089, 23.356], [10.307, 1.924, 14.921], [8.939, 0.509, 21.548], [5.742, 4.438, 17.32], [10.784, 4.387, 19.775], [5.603, 9.792, 17.638], [3.686, 0.843, 23.359], [8.446, 1.989, 17.937], [1.934, 0.511, 21.549], [5.434, 3.239, 21.344], [7.186, 9.9, 21.836], [8.998, 9.847, 17.842], [7.188, 6.089, 23.355], [3.978, 7.039, 19.641], [8.942, 3.234, 21.346], [8.939, 5.762, 21.544], [5.077, 8.862, 15.902], [5.302, 3.546, 19.145], [5.435, 1.989, 22.928], [5.44, 7.236, 22.934], [10.687, 6.087, 23.36], [10.688, 4.649, 21.832], [10.429, 7.108, 18.868], [1.938, 7.234, 22.938], [2.478, 1.331, 19.018], [7.189, 8.531, 23.308], [3.866, 9.824, 19.548], [5.438, 8.488, 21.352], [7.184, 0.843, 23.356], [2.154, 6.592, 19.257], [8.851, 4.903, 17.618], [7.251, 0.433, 18.042], [1.588, 8.818, 15.897], [5.075, 2.49, 14.231], [10.29, 9.814, 15.199], [7.986, 0.264, 15.855], [7.924, 3.001, 13.867], [5.541, 10.19, 14.451], [10.254, 3.617, 12.923], [8.614, 4.525, 13.19], [3.774, 0.769, 14.241], [1.123, 10.446, 17.243], [9.337, 1.814, 12.935], [1.369, 2.517, 13.804], [10.525, 6.049, 17.129], [4.178, 5.136, 14.87], [3.518, 10.158, 16.179], [6.662, 1.419, 14.661], [5.672, 1.631, 19.05], [8.467, 5.704, 14.552], [0.422, 0.908, 12.421]]}, "run_times": ["melt and quench of 2 cells with the learned potential PET-MAD, 64 runs (165 atoms): 2,443 to 5,454 s each on 4 vCPUs (AMD EPYC, Intel Xeon).", "r²SCAN relaxation, 128 runs (165 atoms): 82 to 1,142 s each on 16 vCPUs (AMD EPYC, Intel Xeon).", "HSE06 single point, 4 runs (165 atoms): 401 to 666 s each on 16 vCPUs (AMD EPYC)."]}